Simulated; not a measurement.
{"formula": "MnPtGa", "space_group": "P6_3/mmc", "property": "dilute substitutional solute", "of": {"solute": "Sn"}, "method": {"name": "r²SCAN supercell, relaxed in a fixed cell and corrected for its strain", "program": "dft", "known_error": "In pure non-magnetic metals, plain r²SCAN missed 22 measured heats of solution by 0.13 eV on average and up to 0.5, 32 changes of volume by 0.6 Å³ and up to 3.8, with transition metals' the worst, and 18 bindings with a vacancy by 0.07 eV and up to 0.2, and all three heats at saturation were 0.3 to 0.7 eV too high; no compound was checked; no magnet was checked in this functional."}, "notes": ["One atom of Sn took the place of one of Ga or Mn or Pt in a ferromagnetic supercell of 48 atoms that repeats every 9.3 Å, and the atoms were relaxed in the fixed cell. Each of three unlike sites was calculated.", "The values leave out spin–orbit coupling.", "The remaining notes are on the crystal's structure and ground state.", "r²SCAN can give a metal moments that are too large, or that the real one lacks, and can choose the wrong order.", "r²SCAN's large moments on Mn made several metals' volumes over 5% too large in our tests."], "values": {"replaces": "Ga", "heat_of_solution_from_its_element_eV": 0.31, "chemical_potential_of_the_replaced_atom_for_that_heat_from_its_element_eV": -0.45, "heat_of_solution_at_saturation_eV": 0.45, "change_of_volume_Å3_per_solute_atom": 8.1}, "structure": {"cell": {"a": 4.326, "c": 5.577}, "sites": [["Mn", "2a", 0, 0, 0], ["Pt", "2c", "1/3", "2/3", 0.25], ["Ga", "2d", "1/3", "2/3", 0.75]], "relaxed_in": "r²SCAN", "starting_structure": "a measured one from the Crystallography Open Database"}, "ground_state": {"method": "r²SCAN", "program": "dft", "energy_above_hull_meV_per_atom": 0, "magnetic_order": "ferromagnetic"}, "notes_on_the_results": {"notes": ["Its heat of solution on Ga is 0.31 eV, counted from grey Sn (space group Fd-3m). That is for the growth of the host that favours the solute most, with a chemical potential, counted from the element at 0 K, of −0.45 eV for Ga, in equilibrium with solid MnPt from the Materials Project. The heat would be 1.16 eV on Mn and 1.28 eV on Pt, in the growth that favours each. So those differences needn't be site preferences. The Sn prefers the site of Ga to that of Mn by 0.85 eV where the host is grown poorest in Ga or Mn, and the site of Ga to that of Pt by 0.72 eV where it is poorest in Pt. At saturation the heat on Ga is 0.45 eV, with chemical potentials, counted from the elements at 0 K, of 0.00 eV for Sn and −0.31 eV for Ga, in equilibrium with solid MnPtSn from the Materials Project. The higher the heat at saturation, the less dissolves. r²SCAN puts grey tin about 0.1 eV too low beside the metal, which raises a heat that is counted from it.", "With the Sn on Ga, relaxing moves the nearest atoms: 5 Pt by 0.08 Å outwards on average; 6 Mn by 0.06 Å outwards. The Sn stays on the site, and as nearest neighbours has 5 Pt at 2.61 to 2.82 Å and 6 Mn at 2.92 Å. By the cell's stress and the host's bulk modulus, each atom of Sn would swell the crystal by 8.1 Å³, or 53% of a mean atom's volume. For the fixed cell's strain, 0.03 eV has been taken off its energy there. The Sn has next to no moment. It leaves the crystal's net moment as it is.", "On Mn the Sn would change the volume by +7.6 Å³, and has 2 Mn at 2.83 Å, 6 Pt at 2.86 Å and 6 Ga at 2.99 Å. On Pt it would change the volume by +10.3 Å³, and has 5 Ga at 2.65 to 2.96 Å and 6 Mn at 2.94 Å.", "No site between the atoms was calculated. Each cell was relaxed again after the Sn had been pushed 0.3 Å off its place, so that no symmetry could hold it. That gained no more than 0.02 eV. A lower form may still have been missed. Zero-point motion and the entropy of vibrations are left out."]}, "run_times": {"this_property": ["Choice of a supercell: 2 s on 16 vCPUs (Intel Xeon).", "r²SCAN single point (6 atoms, 1,536 k-points, spin-polarised): 3.2 min on 4 vCPUs (Intel Xeon 6975P-C).", "r²SCAN single point, 5 runs (spin-polarised): from 44 s (6 atoms, 1,536 k-points) to 3.4 min (48 atoms, 192 k-points) on 16 vCPUs, summing to 11 min.", "r²SCAN relaxation in a fixed cell, 9 runs (48 atoms, 3×3×3 k-mesh, spin-polarised): from 41 s (4 steps) to 3.5 min (5 steps) on 16 vCPUs (AMD EPYC), summing to 16 min.", "Together these used 7.3 vCPU-hours.", "Its runs, timed or not, include those on the perfect crystal, but not any shared ones behind its elements' energies and its competing phases."]}}